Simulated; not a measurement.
{"formula": "KPb", "space_group": "I4_1/acd", "property": "Bader charges", "method": {"name": "r²SCAN, with Bader's analysis of the density", "program": "our DFT code", "known_error": "In our tests on over 100 crystals, our DFT code's and VASP's mean charges of an element differed by 0.01 e in the median, and by about 0.3 e at most, in perchlorates, where our DFT code's match a calculation with all the electrons."}, "notes": ["A Bader charge is not an oxidation state: in a salt it's usually smaller, and in an alloy it also counts how the atoms share the space.", "Our own script averages the atoms' charges, and gives any maximum of the density on a bond between two like atoms of a non-metal or metalloid to those atoms.", "The values leave out spin–orbit coupling."], "caution": "The crystal's structure or ground state is in some doubt; see the notes after the results.", "structure": {"origin_choice": 2, "cell": {"a": 11.614, "c": 19.024}, "sites": [["K", "16e", 0.1315, 0, 0.25], ["K", "16f", 0.1234, 0.3734, 0.125], ["Pb", "32g", 0.063, 0.1317, 0.4332]], "relaxed_in": "r²SCAN", "starting_structure": "a measured one from the Crystallography Open Database"}, "values": {"mean_charges_e": {"K": 0.73, "Pb": -0.73}, "mean_basin_volumes_Å3": {"K": 26.7, "Pb": 53.5}}, "ground_state": {"method": "r²SCAN", "program": "our DFT code", "energy_above_hull_meV_per_atom": 0, "magnetic_order": "none"}, "notes_on_the_results": {"notes": ["The remaining notes are on the crystal's structure and ground state.", "Spin–orbit coupling narrows the gap in r²SCAN little, if at all. In our tests on such compounds of Pb, Bi or Po, that gap was typically 20 to 30% narrower than HSE06's, which may itself be too wide."]}, "run_times": {"this_property": ["Our DFT code, r²SCAN single point with Bader charges (32 atoms, 32 k-points): 29 s on 16 vCPUs (AMD EPYC)."]}}